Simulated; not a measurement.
{"material": "amorphous SiO₂/largely crystalline HfO₂ with an oxide layer of 75% Al and 25% Po", "family": "dipole layers between amorphous silica and largely crystalline hafnia", "design": {"dopant": "Po", "codopant": "Al", "share": 75}, "added_cations_1e14_per_cm2": {"Al": 5.44, "Po": 1.81}, "method": "Learned potentials made this structure. NEP89 quenched the two films, and PET-MAD relaxed them, and then, with every mass set to 25 u, melted the middle of the stack at 5000 K, held it at 3200 K for 4.5 ps, cooled it to 1400 K in 9 ps and then to 100 K, and relaxed it. r²SCAN at 500 eV (PAW, Γ point, dipole correction) then relaxed it for up to 12 steps, towards 0.12 eV/Å. Atoms tagged 0 stayed where the potentials put them, and those tagged 2 moved as one body. The undoped stacks' and crystalline oxides' values were calculated beforehand in the DFT code, with the same PAW files. A threshold shift is the vacuum step of a blank, which is the same stack with a layer of HfO₂, less this stack's.", "check_against_measurements": "This method missed its check: for six elements, differences between mean shifts were 0.32 V off, where 0.25 was allowed and predicting no change gives 0.44. That supports a large change's direction, and not its size. The other quantities are unchecked. Measured with Al alone, in other stacks: +40 mV for each 10¹⁴/cm² (Suarez-Segovia et al., IEEE Electron Device Letters), and +0.12 V for 0.56 nm of its oxide (Zheng et al., IEEE Transactions on Electron Devices, 2022). No measured shift was compared for Po.", "limits": "There is no silicon channel, gate metal or fixed charge, and the layer was put at the interface by hand. The potentials have no explicit long-range electrostatics. PET-MAD's energies favour large dipoles more than r²SCAN's do, so it probably exaggerates differences between layers. The slab's free faces can set its gap. The melt's height is fixed by an assumed volume for each oxide, which the added thickness mostly repeats.", "note": "This is one small glass. Its step scatters from glass to glass by 0.6 to 1.2 V, depending on the layer, so only the mean of many is a prediction. A state's shares are as the DFT code divides it among the atoms, and another division would give other shares.", "zero_of_the_shifts": "The blank only adds HfO₂ to HfO₂, which should shift nothing, yet its vacuum step lies 0.26 ± 0.05 V from that of the stack with no layer, for an unknown cause. So the zero of these shifts is unsure by about that much, and those from the blank were mostly more negative than the measured ones.", "threshold_shift_of_all_cells_V": {"mean": -0.368, "standard_error": 0.079, "cells": 126, "mean_from_the_stack_with_no_layer": -0.106}, "r2SCAN": {"vacuum_step_hafnia_less_silica_eV": -0.67, "slab_gap_eV": 3.615, "highest_filled_state_shares": {"O": 0.95, "Si": 0.01, "Hf": 0.03, "Al": 0.0, "Po": 0.0}, "lowest_empty_state_shares": {"O": 0.46, "Si": 0.03, "Hf": 0.03, "Al": 0.02, "Po": 0.47}, "threshold_shift_V": -0.246, "largest_force_left_eV_per_angstrom": 0.088, "dopants": {"Al": {"effective_coordination_number": 4.32, "oxygen_bond_angstrom": 1.803, "share_of_its_oxygens_on_Si": 0.27, "share_of_its_oxygens_on_Hf": 0.64}, "Po": {"effective_coordination_number": 2.96, "oxygen_bond_angstrom": 1.977, "share_of_its_oxygens_on_Si": 0.33, "share_of_its_oxygens_on_Hf": 0.5}}, "Si_O_Si_bridges": 43, "oxygens_on_one_Si": 10, "O_O_bonds": 0}, "structure_from_the_learned_potentials": {"cell_angstrom": [10.5, 10.5, 29.0], "elements": "O O O O O O O O O O Si O O Si O Si O Si Si Si O O Si O Si Si O O O O O O O O O Si Si Si Si O O O O Si Si Si Si O O O O O O Si O Si Si Si O Si Si O O O Si O O O O O O O O O Hf O O Hf O O O O Hf Hf O Hf Hf O O O O O O O Hf Hf Hf O O O Hf O O O O Hf O O O O O Hf Hf O O O O Hf O O O Hf Hf O O Hf Hf O O O Hf O Hf O O Hf Hf O Hf O Hf O O O O O Al O Al Po O Al O O O Po Al O Al O O O Al O O", "tags": "111111010110011001101100110001111110100000001100101011010100010101000000212212122222111121121111122112211112221212222211212122112222211111212211111111111111111111111", "positions_angstrom": [[10.32, 4.522, 13.151], [8.187, 5.102, 18.418], [7.618, 0.768, 13.33], [2.227, 0.326, 13.299], [10.028, 3.556, 10.438], [3.087, 8.792, 15.207], [4.453, 9.65, 6.888], [9.538, 9.462, 13.416], [8.537, 1.467, 6.44], [9.8, 6.057, 11.199], [3.004, 4.768, 11.553], [7.376, 3.233, 5.127], [0.946, 4.693, 7.129], [4.508, 3.596, 14.022], [5.756, 10.379, 10.583], [6.876, 3.673, 9.05], [5.668, 2.308, 6.652], [6.506, 1.255, 14.498], [0.91, 2.658, 10.475], [7.638, 4.477, 6.168], [7.666, 4.623, 10.114], [6.939, 2.117, 9.584], [7.037, 1.801, 5.912], [3.736, 7.984, 8.947], [10.471, 3.611, 14.51], [10.194, 10.393, 9.82], [4.227, 7.091, 6.541], [0.634, 2.072, 6.72], [2.06, 8.692, 7.022], [9.053, 10.184, 10.979], [4.183, 4.371, 12.588], [3.771, 5.614, 10.325], [7.169, 8.942, 12.259], [0.425, 2.123, 14.156], [9.029, 3.725, 15.222], [10.15, 5.696, 7.152], [9.938, 8.27, 14.445], [1.544, 3.213, 7.458], [5.978, 0.838, 9.299], [6.539, 0.26, 5.535], [0.088, 8.867, 8.854], [5.784, 6.479, 8.517], [7.687, 3.846, 7.666], [4.573, 2.698, 7.778], [5.73, 9.059, 11.526], [4.66, 6.834, 9.667], [0.469, 8.68, 7.272], [9.09, 5.178, 6.027], [5.466, 7.617, 10.836], [5.279, 3.87, 8.692], [5.494, 0.021, 14.874], [10.352, 9.984, 6.496], [2.092, 3.399, 11.36], [8.351, 10.057, 12.5], [9.738, 0.863, 8.627], [0.304, 5.883, 12.485], [5.798, 6.813, 6.91], [9.279, 4.979, 10.083], [4.536, 1.378, 8.734], [9.944, 0.983, 7.026], [3.575, 8.362, 7.358], [4.52, 9.291, 12.573], [6.461, 5.6, 6.081], [0.727, 1.006, 10.611], [6.073, 9.755, 6.751], [5.82, 2.616, 13.863], [9.519, 5.755, 8.646], [6.605, 8.215, 6.599], [3.15, 3.108, 7.117], [6.627, 10.364, 8.167], [1.504, 2.949, 9.046], [10.481, 7.232, 6.755], [4.692, 1.34, 22.056], [10.071, 0.038, 20.235], [1.19, 8.061, 23.446], [1.187, 9.315, 21.862], [2.179, 0.792, 16.137], [6.438, 5.476, 22.345], [6.574, 2.608, 19.597], [1.192, 6.589, 22.058], [6.438, 4.102, 23.815], [8.186, 9.317, 21.863], [9.939, 5.478, 22.345], [4.691, 2.809, 23.447], [5.146, 7.198, 17.216], [1.305, 3.655, 19.838], [9.992, 1.234, 18.595], [9.891, 5.225, 20.288], [8.189, 6.592, 22.055], [6.195, 7.893, 19.817], [3.032, 2.617, 19.845], [1.192, 4.064, 21.866], [0.923, 10.197, 18.056], [6.372, 10.432, 20.219], [6.517, 6.368, 18.51], [1.178, 9.031, 19.745], [4.976, 9.049, 16.111], [2.941, 1.662, 23.873], [2.939, 4.103, 23.824], [1.141, 5.042, 18.456], [8.253, 3.717, 19.838], [9.935, 1.663, 23.873], [2.941, 6.913, 23.873], [6.403, 5.144, 20.228], [4.676, 1.902, 18.05], [4.671, 9.232, 19.551], [3.395, 9.572, 17.557], [6.439, 9.353, 23.821], [8.19, 1.345, 22.047], [4.69, 6.592, 22.054], [9.85, 8.08, 20.074], [9.937, 0.227, 22.346], [4.786, 3.646, 19.678], [6.438, 6.91, 23.872], [9.939, 6.913, 23.871], [4.695, 9.316, 21.86], [4.686, 4.064, 21.864], [2.939, 0.227, 22.345], [1.106, 7.503, 18.366], [9.96, 5.731, 16.782], [1.188, 1.34, 22.062], [2.833, 1.134, 18.196], [4.691, 8.061, 23.445], [1.177, 2.329, 18.187], [2.94, 9.354, 23.814], [8.189, 2.811, 23.442], [6.672, 1.273, 17.9], [8.328, 0.076, 18.305], [8.189, 4.069, 21.86], [6.444, 1.66, 23.87], [8.188, 8.061, 23.446], [9.938, 4.104, 23.817], [6.442, 0.224, 22.345], [2.995, 5.189, 20.131], [4.837, 4.86, 15.045], [9.833, 6.521, 18.722], [8.015, 9.123, 19.713], [5.032, 4.792, 18.054], [1.189, 2.813, 23.45], [8.622, 2.731, 17.883], [2.94, 5.475, 22.35], [9.934, 9.354, 23.818], [3.126, 7.868, 19.729], [5.771, 7.682, 14.763], [2.929, 10.476, 20.03], [1.894, 5.87, 12.075], [1.808, 9.568, 16.469], [7.163, 5.494, 16.333], [1.177, 5.295, 16.684], [2.642, 8.943, 13.207], [2.8, 6.012, 16.991], [4.459, 5.623, 16.584], [7.046, 1.623, 15.992], [3.3, 2.713, 14.494], [5.847, 9.86, 17.767], [7.109, 6.274, 14.474], [8.637, 4.411, 16.762], [0.214, 7.159, 13.495], [2.516, 6.405, 18.829], [0.474, 8.825, 15.534], [8.576, 7.62, 15.027], [8.149, 7.626, 18.276], [2.022, 1.576, 14.567], [9.978, 2.636, 20.099], [1.2, 4.262, 15.354]]}, "structure_after_r2SCAN": {"cell_angstrom": [10.5, 10.5, 29.0], "elements": "O O O O O O O O O O Si O O Si O Si O Si Si Si O O Si O Si Si O O O O O O O O O Si Si Si Si O O O O Si Si Si Si O O O O O O Si O Si Si Si O Si Si O O O Si O O O O O O O O O Hf O O Hf O O O O Hf Hf O Hf Hf O O O O O O O Hf Hf Hf O O O Hf O O O O Hf O O O O O Hf Hf O O O O Hf O O O Hf Hf O O Hf Hf O O O Hf O Hf O O Hf Hf O Hf O Hf O O O O O Al O Al Po O Al O O O Po Al O Al O O O Al O O", "tags": "111111010110011001101100110001111110100000001100101011010100010101000000212212122222111121121111122112211112221212222211212122112222211111212211111111111111111111111", "positions_angstrom": [[10.383, 4.494, 13.116], [8.252, 4.908, 18.101], [7.666, 0.685, 13.188], [2.019, -0.102, 13.103], [10.013, 3.514, 10.409], [3.107, 8.53, 15.009], [4.453, 9.65, 6.888], [9.545, 9.368, 13.344], [8.537, 1.467, 6.44], [9.829, 6.018, 11.172], [3.033, 4.678, 11.436], [7.376, 3.233, 5.127], [0.946, 4.693, 7.129], [4.511, 3.374, 13.77], [5.8, 10.349, 10.556], [6.876, 3.673, 9.05], [5.668, 2.308, 6.652], [6.534, 1.126, 14.332], [0.894, 2.604, 10.46], [7.638, 4.477, 6.168], [7.665, 4.621, 10.117], [6.94, 2.118, 9.574], [7.037, 1.801, 5.912], [3.736, 7.984, 8.947], [10.538, 3.36, 14.301], [10.211, 10.361, 9.785], [4.227, 7.091, 6.541], [0.634, 2.072, 6.72], [2.06, 8.692, 7.022], [9.072, 10.101, 10.91], [4.272, 4.251, 12.371], [3.737, 5.564, 10.205], [7.2, 8.837, 12.172], [0.474, 1.938, 13.722], [9.098, 3.386, 15.004], [10.15, 5.696, 7.152], [9.964, 8.159, 14.326], [1.544, 3.213, 7.458], [5.978, 0.838, 9.299], [6.539, 0.26, 5.535], [0.088, 8.867, 8.854], [5.784, 6.479, 8.517], [7.687, 3.846, 7.666], [4.573, 2.698, 7.778], [5.743, 9.022, 11.492], [4.642, 6.81, 9.646], [0.469, 8.68, 7.272], [9.09, 5.178, 6.027], [5.41, 7.558, 10.856], [5.279, 3.87, 8.692], [5.574, -0.151, 14.692], [10.352, 9.984, 6.496], [2.085, 3.337, 11.329], [8.381, 9.953, 12.412], [9.738, 0.863, 8.627], [0.376, 5.821, 12.415], [5.798, 6.813, 6.91], [9.284, 4.947, 10.066], [4.536, 1.378, 8.734], [9.944, 0.983, 7.026], [3.575, 8.362, 7.358], [4.52, 9.344, 12.49], [6.461, 5.6, 6.081], [0.743, 0.957, 10.566], [6.073, 9.755, 6.751], [5.86, 2.458, 13.647], [9.519, 5.755, 8.646], [6.605, 8.215, 6.599], [3.15, 3.108, 7.117], [6.627, 10.364, 8.167], [1.504, 2.949, 9.046], [10.481, 7.232, 6.755], [4.762, 1.117, 21.767], [10.121, -0.194, 19.952], [1.26, 7.838, 23.157], [1.258, 9.092, 21.574], [2.214, 0.603, 15.854], [6.509, 5.254, 22.056], [6.637, 2.406, 19.353], [1.262, 6.367, 21.769], [6.508, 3.879, 23.527], [8.256, 9.094, 21.574], [10.01, 5.255, 22.056], [4.762, 2.587, 23.158], [5.211, 6.985, 16.919], [1.349, 3.448, 19.562], [10.05, 1.034, 18.34], [9.941, 5.017, 19.985], [8.259, 6.37, 21.766], [6.269, 7.686, 19.53], [3.081, 2.414, 19.574], [1.263, 3.841, 21.577], [1.017, 10.016, 17.825], [6.456, 10.236, 19.917], [6.582, 6.17, 18.235], [1.247, 8.818, 19.477], [5.02, 8.851, 15.877], [3.012, 1.439, 23.584], [3.009, 3.88, 23.535], [1.171, 4.843, 18.184], [8.32, 3.529, 19.55], [10.005, 1.44, 23.584], [3.012, 6.69, 23.584], [6.491, 4.935, 19.934], [4.731, 1.706, 17.81], [4.739, 9.022, 19.302], [3.463, 9.401, 17.3], [6.509, 9.13, 23.532], [8.26, 1.122, 21.758], [4.76, 6.369, 21.765], [9.918, 7.854, 19.772], [10.007, 0.004, 22.057], [4.842, 3.429, 19.41], [6.508, 6.688, 23.583], [10.01, 6.69, 23.582], [4.766, 9.093, 21.572], [4.757, 3.842, 21.576], [3.009, 0.004, 22.056], [1.185, 7.303, 18.095], [10.034, 5.515, 16.44], [1.259, 1.117, 21.774], [2.889, 0.95, 17.946], [4.761, 7.838, 23.156], [1.229, 2.131, 17.926], [3.01, 9.131, 23.525], [8.26, 2.588, 23.153], [6.722, 1.057, 17.707], [8.401, -0.136, 18.02], [8.26, 3.846, 21.571], [6.514, 1.437, 23.581], [8.259, 7.839, 23.158], [10.008, 3.882, 23.528], [6.512, 0.002, 22.056], [3.049, 4.978, 19.836], [4.767, 4.591, 14.833], [9.901, 6.321, 18.413], [8.097, 8.911, 19.424], [5.087, 4.593, 17.793], [1.26, 2.59, 23.161], [8.685, 2.528, 17.646], [3.011, 5.252, 22.061], [10.005, 9.132, 23.529], [3.21, 7.65, 19.436], [5.758, 7.472, 14.434], [2.997, 10.267, 19.77], [1.961, 5.795, 12.003], [1.86, 9.383, 16.25], [7.208, 5.266, 15.99], [1.239, 5.038, 16.422], [2.736, 8.63, 13.023], [2.838, 5.795, 16.716], [4.496, 5.409, 16.335], [7.046, 1.522, 15.816], [3.313, 2.394, 14.022], [5.908, 9.64, 17.512], [7.145, 6.126, 14.194], [8.687, 4.195, 16.467], [0.354, 7.143, 13.36], [2.58, 6.198, 18.548], [0.443, 8.664, 15.468], [8.599, 7.406, 14.774], [8.21, 7.425, 17.979], [2.016, 1.295, 14.239], [10.033, 2.418, 19.846], [1.283, 3.843, 15.232]]}, "run_times": ["melt and quench of 2 cells with the learned potential PET-MAD, 64 runs (165 atoms): 3,810 to 7,407 s each on 4 vCPUs (AMD EPYC).", "r²SCAN relaxation, 127 runs (165 atoms): 298 to 1,766 s each on 16 vCPUs (AMD EPYC, Intel Xeon).", "HSE06 single point, 4 runs (165 atoms): 636 to 881 s each on 16 vCPUs (AMD EPYC, Intel Xeon)."]}